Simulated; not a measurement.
{"material": "amorphous SiO₂/largely crystalline HfO₂ with an oxide layer of 50% Pm and 50% Zr, at 3.6×10¹⁴ cations/cm²", "family": "thinner and thicker dipole layers between amorphous silica and largely crystalline hafnia", "design": {"dopant": "Pm", "codopant": "Zr", "share": 50, "cations": 4}, "added_cations_1e14_per_cm2": {"Pm": 1.81, "Zr": 1.81}, "method": "Learned potentials made this structure. NEP89 quenched the two films, and PET-MAD relaxed them, and then, with every mass set to 25 u, melted the middle of the stack at 5000 K, held it at 3200 K for 4.5 ps, cooled it to 1400 K in 9 ps and then to 100 K, and relaxed it. r²SCAN in our DFT code at 500 eV (PAW, Γ point, dipole correction) then relaxed it for up to 12 steps, towards 0.12 eV/Å. Atoms tagged 0 stayed where the potentials put them, and those tagged 2 moved as one body. The undoped stacks' and crystalline oxides' values were calculated beforehand in our DFT code, with the same PAW files. A threshold shift is the vacuum step of a blank, which is the same stack with a layer of HfO₂, less this stack's. The learned potential is poor for open 4f shells, so it melted La in place of Pm, and only the DFT relaxation tells the two apart. There Pm is trivalent, with its 4f electrons held in the core, so their levels are left out of the gap. The blank's layer has as many cations as this one. What HSE06 adds to the blank is taken from a blank with eight. No cell was tested for whether bonds still join the silica to the hafnia.", "check_against_measurements": "At this dose the method failed its check. With La, Al and Y, mean shifts from the blank were 0.165 V off, where predicting no shift gives 0.166, though the three came out in the measured order. From the stack with no layer, which wasn't the check's zero, they were 0.05 V off. The measured values were interpolated or scaled from other doses, and the other elements and quantities are unchecked at this one. No measured shift was compared for Pm. No measured shift was compared for Zr.", "limits": "There is no silicon channel, gate metal or fixed charge, and the layer was put at the interface by hand. The potentials have no explicit long-range electrostatics. PET-MAD's energies favour large dipoles more than r²SCAN's do, so it probably exaggerates differences between layers. The slab's free faces can set its gap. The melt's height is fixed by an assumed volume for each oxide, which the added thickness mostly repeats.", "note": "This is one small glass. Its step scatters from glass to glass by 0.6 to 1.2 V, depending on the layer, so only the mean of many is a prediction. A state's shares are as our DFT code divides it among the atoms, and another division would give other shares.", "caution": "Some of these results are doubtful; see the notes after them.", "zero_of_the_shifts": "The blank only adds HfO₂ to HfO₂, which should shift nothing, yet its vacuum step lies 0.21 ± 0.05 V from that of the stack with no layer, for an unknown cause. So the zero of these shifts is unsure by about that much, and those from the blank were mostly more negative than the measured ones.", "threshold_shift_of_all_cells_V": {"mean": -0.258, "standard_error": 0.069, "cells": 127, "mean_from_the_stack_with_no_layer": -0.045}, "r2SCAN": {"vacuum_step_hafnia_less_silica_eV": -0.655, "slab_gap_eV": 4.183, "highest_filled_state_shares": {"Si": 0.0, "O": 0.94, "Hf": 0.06, "Pm": 0.0, "Zr": 0.0}, "lowest_empty_state_shares": {"Si": 0.05, "O": 0.51, "Hf": 0.31, "Pm": 0.08, "Zr": 0.05}, "threshold_shift_V": -0.746, "largest_force_left_eV_per_angstrom": 0.109, "dopants": {"Pm": {"effective_coordination_number": 5.72, "oxygen_bond_angstrom": 2.409, "share_of_its_oxygens_on_Si": 0.33, "share_of_its_oxygens_on_Hf": 0.75}, "Zr": {"effective_coordination_number": 4.84, "oxygen_bond_angstrom": 2.067, "share_of_its_oxygens_on_Si": 0.55, "share_of_its_oxygens_on_Hf": 0.55}}, "Si_O_Si_bridges": 42, "oxygens_on_one_Si": 12, "O_O_bonds": 0}, "structure_from_the_learned_potentials": {"cell_angstrom": [10.5, 10.5, 28.0], "elements": "Si O O Si Si Si Si O O Si Si O Si O O O O O O Si O O Si O O O O Si O Si O Si O O O O O O Si O O O Si O Si O Si Si O Si O Si Si O O Si O O O O O O O Si O Si O O O O O O O O O Hf Hf Hf O O O Hf O Hf O Hf O Hf Hf Hf O O O Hf O O Hf Hf O O Hf Hf O O O Hf O O Hf O O Hf O O O O O Hf Hf O O Hf O O Hf O O Hf Hf O O O O O O O O O O O Hf O O O Pm O O Zr O Pm O O O O Zr", "tags": "00011000001101010111011001100101111101110100111110001101111001001010101012121222221222212211211211212121112211121121212211221222211121121121112211111111111", "positions_angstrom": [[0.76, 0.581, 5.951], [4.452, 4.374, 8.117], [8.65, 3.185, 6.84], [5.8, 3.162, 11.198], [8.605, 3.396, 10.114], [4.683, 7.5, 6.651], [5.706, 1.906, 6.044], [0.191, 9.733, 6.658], [2.17, 0.05, 5.299], [8.631, 1.666, 6.251], [7.745, 8.022, 10.559], [6.753, 7.616, 11.757], [9.533, 9.768, 7.801], [1.159, 2.721, 12.91], [4.379, 6.017, 6.038], [0.552, 6.606, 12.435], [1.183, 1.844, 6.877], [3.351, 8.703, 10.248], [10.064, 3.452, 16.518], [10.105, 2.43, 12.58], [5.341, 3.475, 5.779], [6.071, 10.403, 9.173], [6.929, 7.838, 13.34], [3.704, 10.429, 7.554], [3.813, 7.754, 8.007], [6.233, 1.555, 11.159], [1.263, 7.387, 9.795], [9.352, 4.511, 7.444], [2.787, 3.875, 6.14], [2.165, 2.498, 14.186], [4.206, 8.718, 5.66], [8.889, 3.494, 15.356], [10.2, 10.085, 9.306], [9.268, 2.551, 14.021], [2.003, 0.199, 17.644], [8.304, 1.79, 9.754], [7.197, 1.58, 5.501], [7.887, 9.702, 10.658], [3.411, 4.232, 9.324], [5.359, 4.816, 15.446], [8.646, 0.603, 7.494], [4.337, 3.513, 10.477], [1.56, 3.396, 7.088], [2.054, 3.38, 8.633], [2.908, 7.39, 9.396], [1.31, 1.835, 15.366], [0.248, 7.497, 11.098], [3.222, 10.233, 10.818], [1.716, 0.324, 10.868], [7.62, 7.162, 7.799], [9.89, 1.242, 5.258], [4.726, 0.668, 8.584], [7.16, 0.621, 10.163], [5.824, 1.233, 14.93], [8.622, 8.436, 7.796], [0.175, 10.378, 10.861], [7.066, 7.215, 9.315], [3.834, 0.918, 9.869], [7.079, 3.94, 10.45], [9.582, 4.357, 9.04], [0.354, 4.46, 6.809], [0.198, 9.007, 11.71], [4.675, 0.869, 5.324], [4.265, 4.461, 6.493], [9.92, 0.926, 11.924], [3.661, 10.243, 5.929], [3.161, 5.802, 9.774], [8.454, 5.859, 7.215], [3.471, 1.535, 13.975], [5.608, 1.663, 7.661], [9.497, 3.453, 11.486], [6.298, 7.531, 6.912], [4.817, 5.027, 19.092], [6.574, 1.586, 22.74], [10.341, 5.289, 19.027], [5.136, 1.585, 21.214], [6.274, 1.544, 17.019], [10.392, 5.081, 21.21], [6.249, 10.334, 20.927], [9.019, 5.079, 22.678], [3.723, 6.841, 20.734], [10.386, 1.585, 21.211], [7.635, 5.762, 17.789], [5.134, 8.586, 21.22], [3.721, 10.338, 20.731], [7.722, 10.334, 22.312], [8.981, 3.325, 20.726], [3.951, 6.807, 18.564], [7.724, 6.833, 22.312], [7.725, 3.33, 22.31], [3.759, 8.666, 14.831], [2.782, 5.57, 17.466], [3.763, 8.59, 22.692], [4.945, 3.051, 14.57], [3.029, 3.866, 14.471], [8.974, 6.835, 20.727], [8.726, 0.045, 18.637], [0.802, 8.829, 17.222], [1.322, 8.586, 22.739], [8.555, 7.75, 13.627], [2.472, 6.835, 22.316], [0.694, 1.706, 17.274], [6.258, 3.333, 20.918], [10.21, 1.419, 19.033], [10.021, 10.464, 16.88], [3.774, 3.4, 18.501], [1.008, 3.333, 20.919], [6.58, 5.081, 22.74], [3.669, 10.192, 18.603], [5.194, 7.043, 16.949], [7.734, 8.632, 18.772], [2.474, 3.333, 22.313], [4.659, 2.797, 16.816], [1.123, 5.646, 15.272], [1.001, 6.835, 20.926], [4.978, 8.587, 19.085], [0.999, 10.336, 20.925], [8.994, 6.862, 18.636], [2.47, 10.336, 22.316], [9.015, 8.585, 22.682], [6.064, 6.777, 14.152], [6.376, 8.728, 17.342], [3.765, 1.586, 22.688], [3.73, 3.332, 20.73], [6.957, 5.912, 15.918], [6.25, 6.836, 20.928], [1.328, 5.082, 22.739], [10.386, 8.586, 21.212], [5.141, 5.082, 21.215], [8.716, 5.106, 14.96], [7.507, 2.972, 16.0], [10.273, 8.728, 18.976], [8.971, 10.336, 20.725], [10.406, 6.933, 17.135], [4.488, 1.564, 19.056], [6.575, 8.584, 22.742], [2.584, 8.296, 18.09], [7.661, 7.843, 16.077], [1.322, 1.588, 22.74], [7.316, 1.405, 18.695], [0.824, 5.037, 17.251], [1.829, 3.237, 18.0], [3.768, 5.084, 22.684], [9.015, 1.58, 22.685], [3.632, 6.358, 15.027], [5.004, 10.293, 17.114], [7.52, 10.366, 16.7], [10.289, 6.75, 14.299], [5.636, 3.518, 12.758], [8.758, 9.887, 14.803], [9.209, 7.306, 10.609], [6.557, 9.377, 13.768], [4.021, 10.142, 12.188], [0.275, 8.52, 15.152], [4.614, 10.208, 14.047]]}, "structure_after_r2SCAN": {"cell_angstrom": [10.5, 10.5, 28.0], "elements": "Si O O Si Si Si Si O O Si Si O Si O O O O O O Si O O Si O O O O Si O Si O Si O O O O O O Si O O O Si O Si O Si Si O Si O Si Si O O Si O O O O O O O Si O Si O O O O O O O O O Hf Hf Hf O O O Hf O Hf O Hf O Hf Hf Hf O O O Hf O O Hf Hf O O Hf Hf O O O Hf O O Hf O O Hf O O O O O Hf Hf O O Hf O O Hf O O Hf Hf O O O O O O O O O O O Hf O O O Pm O O Zr O Pm O O O O Zr", "tags": "00011000001101010111011001100101111101110100111110001101111001001010101012121222221222212211211211212121112211121121212211221222211121121121112211111111111", "positions_angstrom": [[0.76, 0.581, 5.951], [4.452, 4.374, 8.117], [8.65, 3.185, 6.84], [5.837, 3.199, 11.045], [8.592, 3.38, 10.029], [4.683, 7.5, 6.651], [5.706, 1.906, 6.044], [0.191, 9.733, 6.658], [2.17, 0.05, 5.299], [8.631, 1.666, 6.251], [7.718, 8.044, 10.504], [6.708, 7.714, 11.706], [9.533, 9.768, 7.801], [1.212, 2.72, 12.582], [4.379, 6.017, 6.038], [0.512, 6.515, 12.269], [1.183, 1.844, 6.877], [3.321, 8.645, 10.256], [10.192, 3.458, 16.227], [10.143, 2.389, 12.43], [5.341, 3.475, 5.779], [6.072, 10.377, 9.125], [7.018, 7.829, 13.282], [3.704, 10.429, 7.554], [3.813, 7.754, 8.007], [6.241, 1.589, 11.044], [1.223, 7.381, 9.662], [9.352, 4.511, 7.444], [2.787, 3.875, 6.14], [2.272, 2.507, 13.82], [4.206, 8.718, 5.66], [8.992, 3.516, 15.116], [10.257, 10.096, 9.266], [9.337, 2.449, 13.881], [2.157, 0.201, 17.218], [8.328, 1.773, 9.685], [7.197, 1.58, 5.501], [7.906, 9.72, 10.583], [3.394, 4.232, 9.311], [5.348, 4.76, 15.242], [8.646, 0.603, 7.494], [4.321, 3.498, 10.44], [1.56, 3.396, 7.088], [2.054, 3.38, 8.633], [2.88, 7.373, 9.36], [1.406, 1.852, 14.987], [0.21, 7.441, 10.978], [3.285, 10.17, 10.835], [1.775, 0.256, 10.946], [7.62, 7.162, 7.799], [9.89, 1.242, 5.258], [4.726, 0.668, 8.584], [7.169, 0.626, 10.086], [6.002, 1.281, 14.599], [8.622, 8.436, 7.796], [0.236, 10.321, 10.82], [7.014, 7.22, 9.288], [3.839, 0.879, 9.874], [7.066, 3.95, 10.217], [9.582, 4.357, 9.04], [0.354, 4.46, 6.809], [0.195, 8.938, 11.625], [4.675, 0.869, 5.324], [4.265, 4.461, 6.493], [9.935, 0.849, 11.877], [3.661, 10.243, 5.929], [3.13, 5.792, 9.758], [8.454, 5.859, 7.215], [3.577, 1.521, 13.689], [5.608, 1.663, 7.661], [9.43, 3.413, 11.422], [6.298, 7.531, 6.912], [4.974, 5.024, 18.644], [6.744, 1.585, 22.28], [10.525, 5.363, 18.58], [5.306, 1.584, 20.754], [6.356, 1.503, 16.68], [10.562, 5.079, 20.75], [6.419, 10.333, 20.468], [9.189, 5.078, 22.218], [3.893, 6.839, 20.275], [10.556, 1.584, 20.752], [7.744, 5.556, 17.608], [5.304, 8.585, 20.76], [3.891, 10.337, 20.272], [7.892, 10.332, 21.852], [9.151, 3.324, 20.267], [4.111, 6.819, 18.151], [7.894, 6.832, 21.853], [7.895, 3.329, 21.85], [3.712, 8.572, 14.646], [2.963, 5.569, 17.048], [3.933, 8.589, 22.232], [5.026, 3.038, 14.28], [3.124, 3.88, 14.057], [9.145, 6.834, 20.268], [8.876, 0.028, 18.204], [0.972, 8.869, 16.792], [1.492, 8.584, 22.28], [8.648, 7.87, 13.42], [2.642, 6.834, 21.857], [0.846, 1.719, 16.903], [6.428, 3.332, 20.459], [10.366, 1.404, 18.622], [10.155, 10.516, 16.443], [3.926, 3.407, 18.095], [1.178, 3.332, 20.459], [6.75, 5.08, 22.28], [3.827, 10.17, 18.15], [5.383, 6.995, 16.583], [7.84, 8.645, 18.409], [2.644, 3.332, 21.854], [4.714, 2.706, 16.416], [1.35, 5.69, 14.906], [1.171, 6.834, 20.466], [5.152, 8.608, 18.621], [1.169, 10.335, 20.466], [9.074, 6.873, 18.124], [2.64, 10.335, 21.856], [9.185, 8.584, 22.223], [6.243, 6.668, 14.031], [6.572, 8.684, 16.896], [3.935, 1.584, 22.229], [3.9, 3.33, 20.271], [7.031, 5.68, 15.756], [6.42, 6.835, 20.469], [1.498, 5.081, 22.28], [10.556, 8.584, 20.752], [5.311, 5.081, 20.756], [8.878, 5.106, 14.68], [7.542, 3.178, 15.746], [10.419, 8.734, 18.497], [9.141, 10.334, 20.266], [10.55, 6.922, 16.635], [4.746, 1.535, 18.577], [6.745, 8.583, 22.283], [2.739, 8.303, 17.692], [7.996, 7.573, 16.002], [1.492, 1.587, 22.281], [7.499, 1.404, 18.282], [1.005, 5.043, 16.864], [1.993, 3.244, 17.614], [3.938, 5.083, 22.225], [9.185, 1.579, 22.225], [3.743, 6.275, 14.742], [5.1, 10.238, 16.578], [7.668, 10.341, 16.296], [10.34, 6.772, 14.177], [5.821, 3.654, 12.572], [8.96, 9.969, 14.424], [9.169, 7.307, 10.484], [6.6, 9.288, 13.901], [4.196, 10.026, 12.128], [0.368, 8.636, 14.784], [4.658, 10.158, 14.03]]}, "notes_on_the_results": {"known_limit": "Where our DFT code holds a lanthanide's 4f shell in the core, it uses pslibrary's PAW files with an added f projector. That projector was set by agreement with VASP, so a repeat in VASP isn't wholly independent. "}, "run_times": ["melt and quench of 2 cells with the learned potential PET-MAD, 64 runs (155 atoms): 2,363 to 4,359 s each on 4 vCPUs (AMD EPYC, Intel Xeon).", "r²SCAN relaxation in our DFT code, 127 runs (155 atoms): 109 to 729 s each on 16 vCPUs (AMD EPYC, Intel Xeon).", "HSE06 single point in our DFT code, 4 runs (155 atoms): 402 to 594 s each on 16 vCPUs (AMD EPYC)."]}